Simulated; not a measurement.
{"formula": "PbWO4I", "space_group": "C2/m", "property": "band gap", "method": {"name": "HSE06, without phonons or spin–orbit coupling, but for the values that name the coupling", "program": "dft", "known_error": "In our tests on 25 oxides of early transition metals to which it gave 2 to 4 eV, HSE06 missed the measured gap, mostly an edge of absorption, by 0.4 eV on average, and was usually too wide."}, "notes": ["The change that spin–orbit coupling makes to the gap is from HSE06 made self-consistent with it.", "Coordinates of k are in the reciprocal axes of the conventional cell."], "structure": {"cell": {"a": 11.841, "b": 7.219, "c": 7.12, "beta": 104.64}, "sites": [["Pb", "4i", 0.2288, 0, 0.3411], ["W", "4i", 0.1277, 0, 0.7657], ["O", "4i", 0.0233, 0, 0.2444], ["O", "4i", 0.2121, 0, 0.0111], ["O", "8j", 0.1639, 0.1949, 0.6386], ["I", "4i", 0.4673, 0, 0.8059]], "relaxed_in": "r²SCAN+rVV10", "starting_structure": "a calculated one from the Alexandria database"}, "values": {"band_gap_eV": 2.1, "gap_type": "indirect", "valence_top_at": "zone-boundary point k = (1, 0, 0)", "conduction_bottom_at": "zone-boundary point k = (1, 0, −0.5)", "least_direct_gap_eV": 2.28, "least_direct_gap_at": "zone-boundary point k = (1, 0, −0.5)", "band_gap_with_spin_orbit_eV": 1.93, "least_direct_gap_with_spin_orbit_eV": 2.07}, "ground_state": {"method": "r²SCAN+rVV10", "program": "dft", "energy_above_hull_meV_per_atom": 124, "band_gap_eV": 1.29, "band_gap_with_spin_orbit_eV": 1.16, "magnetic_order": "none"}, "run_times": {"this_property": ["HSE06 single point with band energies, 2 runs (14 atoms, bands at 4 k-points): 29 s (18 k-points) and 35 s (48 k-points) on 16 vCPUs (Intel Xeon).", "HSE06+SOC single point with band energies (14 atoms, 18 k-points, bands at 4 k-points): 1.8 min on 16 vCPUs (Intel Xeon).", "Together these used 45 vCPU-minutes."]}}